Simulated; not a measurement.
{"formula": "Fe3Al2Si3O12", "space_group": "Ia-3d", "property": "relaxed structure and ground state", "method": {"name": "r²SCAN0", "program": "dft", "in_general": "The crystal is relaxed with density functional theory in a plane-wave PAW code, using r²SCAN0, a hybrid of r²SCAN with a quarter of exact exchange, with spin. DFT starts from a learned potential's guess (PET-MAD or PET-OMat) where that lies near the starting structure, and from the starting structure too where the guess goes far. A few collinear magnetic orders are tried wherever a moment survives, and the relaxation keeps the starting symmetry unless such an order lowers it. All this is at 0 K, for perfectly ordered crystals, without zero-point energy, spin–orbit coupling, a Hubbard U or long-range dispersion forces. Here r²SCAN relaxes each crystal first and searches its magnetic orders. r²SCAN0 then relaxes it again on a coarser k-mesh, and its energy is corrected to the usual mesh by the change that r²SCAN shows between the two. In HSE06, where we tested it, that leaves an error of about 2 meV per atom in an insulator, and up to 20 in a metal. Where both functionals give a crystal no moments and a gap of over 0.15 eV, and r²SCAN shows that the coarser mesh displaces its structure, that is corrected in the same way."}, "caution": "Some of these results are doubtful; see the notes after them.", "values": {"volume_Å3_per_atom": 9.41, "density_g_per_cm3": 4.39, "formation_energy_eV_per_atom": -2.818, "band_gap_eV": 5.25, "least_direct_gap_eV": 5.25, "magnetic_order": "ferrimagnetic", "net_spin_moment_μB_per_formula_unit": 4.0, "largest_atomic_spin_moment_μB": 3.61}, "structure": {"cell": {"a": 11.46}, "sites": [["Fe", "24c", 0.125, 0, 0.25], ["Al", "16a", 0, 0, 0], ["Si", "24d", 0.375, 0, 0.25], ["O", "96h", 0.0343, 0.049, 0.6527]], "relaxed_in": "r²SCAN0", "starting_structure": "a measured one from the Crystallography Open Database", "before_relaxation": {"space_group": "Ia-3d", "cell": {"a": 11.525}, "sites": [["Fe", "24c", 0.125, 0, 0.25], ["Al", "16a", 0, 0, 0], ["Si", "24d", 0.375, 0, 0.25], ["O", "96h", 0.034, 0.049, 0.6528]]}}, "measured": ["Measured at 293 K: a = 11.525 Å (Physics and Chemistry of Minerals 19, 121, 1992; COD 9006109). That crystal was made under high pressure. The relaxed volume is 1.7% smaller. In the measured cell, the relaxed fractional coordinates put every atom within 0.01 Å of its measured place."], "notes_on_the_results": {"notes": ["Relaxed Fe₃Al₂Si₃O₁₂: space group Ia-3d, 80 atoms in the primitive cell, 9.41 Å³ per atom, 4.39 g/cm³", "Neighbours: Fe has 8 O (4 at 2.21 and 4 at 2.36 Å). Al has 6 O at 1.88 Å [AlO₆ octahedron]. Si has 4 O at 1.62 Å [SiO₄ tetrahedron, angles 100 to 114°]. O has 1 Si at 1.62 Å, 1 Al at 1.88 Å (Si–O–Al 132°) and 2 Fe at 2.21 and 2.36 Å. The shortest Fe–Si distance is 2.86 Å, Fe–Al 3.20 Å, Al–Si 3.20 Å, Fe–Fe 3.51 Å and Si–Si 3.51 Å.", "Formation energy: −2.818 eV per atom, from ferromagnetic bcc Fe (space group Im-3m), fcc Al (space group Fm-3m), Si (space group Fd-3m) and O₂ molecules.", "Magnetism: undecided, since a doubled cell would be over our limit of 80 atoms, and so no order that alternates from cell to cell was tried. The results here are for the lowest order that was found without doubling the cell, which is ferrimagnetic, with a net moment of 4.00 μB per formula unit (μ₀M = 0.248 T). There too, the lowest states are too close to rank with confidence. That doubt is from r²SCAN's search. Spins are opposed in half of the Fe–Fe pairs at 3.51 Å. The moments within atomic spheres, whose radii are about 0.4 of each atom's shortest bond and so grow with it, are Fe 3.61, 3.58 and −3.58; O 0.04, 0.00 and −0.04 μB. r²SCAN searched the magnetic orders from 21 collinear starts, and its best with opposed spins was then relaxed in r²SCAN0, as were parallel spins. In r²SCAN0 it lies 1.5 meV per Fe below them. In r²SCAN itself, the best order with opposed spins lies 3.7 meV per Fe below parallel spins.", "This state shifts atoms by up to 0.04 Å, which is averaged out in the structure above.", "r²SCAN had relaxed the crystal to 9.54 Å³ per atom.", "Band gap (r²SCAN0): 5.25 eV, direct, at a point near k = (0.39, 0.36, 0.26). Both edges belong to the minority spin. The valence bands are as high at H, to within 0.01 eV. On this structure r²SCAN's gap is 0.84 eV, and direct, at N. Here k is in the reciprocal axes of the conventional cell."], "on_the_method": {"caveats": ["Its ground state is ferrimagnetic by opposed spins, unequal in size or number, on sites that are all alike in the starting structure."]}}, "run_times": {"this_calculation": ["The learned potential PET-OMat, first guess at the structure, which DFT may not use (80 atoms): 12 s on 4 vCPUs (Intel Xeon).", "r²SCAN single point, 34 runs (80 atoms): from 16 s (3×3×3 k-mesh, spin-polarised, light settings) to 20 min (4×4×4 k-mesh, spin-polarised) on 16 vCPUs, summing to 60 min.", "r²SCAN relaxation, 5 runs (80 atoms, spin-polarised): from 29 s (3×3×3 k-mesh, 5 steps) to 4.5 min (3×3×3 k-mesh, 8 steps) on 16 vCPUs, summing to 15 min.", "r²SCAN0 single point, 3 runs (80 atoms, 2×2×2 k-mesh, spin-polarised): 1.9 to 2.6 min each on 32 vCPUs, summing to 6.9 min.", "PBEsol+U single point, 4 runs (80 atoms, 4 k-points, spin-polarised): 79 to 92 s each on 4 vCPUs (Intel Xeon), summing to 5.8 min.", "PBEsol+U search for the lowest filling of the orbitals, 2 runs (80 atoms, 4 k-points, spin-polarised, light settings): 8.2 to 9.9 min each on 16 vCPUs.", "r²SCAN0 single point, 2 runs (80 atoms, 2×2×2 k-mesh, spin-polarised): 25 min each on 32 vCPUs.", "r²SCAN0 relaxation, 2 runs (80 atoms, 2×2×2 k-mesh, spin-polarised, 8 steps): 1.9 to 2.5 h each on 32 vCPUs (Intel Xeon).", "r²SCAN single point with band energies, 3 runs (80 atoms, 4×4×4 k-mesh, spin-polarised): from 96 s (bands at 6 k-points) to 3.1 min (bands at 51 k-points) on 16 vCPUs (AMD EPYC), summing to 7.6 min.", "r²SCAN0 single point with band energies (80 atoms, 2×2×2 k-mesh, bands at 3 k-points, spin-polarised): 4.3 min on 32 vCPUs (Intel Xeon).", "Together these used 202 vCPU-hours."]}}